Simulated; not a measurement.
{"material": "amorphous Hf₆₅Si₃₅ oxynitride with 50% N", "nominal_atomic_percent": {"Hf": 25.0, "N": 30.77, "O": 30.77, "Si": 13.46}, "how_its_cells_were_made": "The learned potential PET-MAD-S 1.6 cooled 6 melts of about 104 atoms (starting temperature 4300 to 4500 K) at 96 to 98 K/ps, with its pressure corrected to DFT's, to 45% of their starting temperature, and then to 300 K in a few ps. VASP, in r²SCAN+rVV10 without spin, then relaxed each glass's atoms and volume at 0 K. Springs kept the hot anions from pairing. So fast a quench leaves more disorder than a real glass has, and the composition may really crystallise or unmix.", "cell": "Number 4 of 6. One cell's values scatter about the glass's.", "atoms_in_the_cell": {"Hf": 26, "N": 32, "O": 32, "Si": 14}, "structure": {"method": "A learned potential's quench, last relaxed in r²SCAN+rVV10 by our DFT code.", "cubic_cell_side_angstrom": 10.9, "positions_angstrom": {"Hf": [[6.66, 9.1, 8.8], [10.12, 0.94, 0.95], [1.23, 6.69, 7.6], [0.22, 4.5, 9.87], [0.05, 7.1, 4.84], [2.37, 9.84, 5.84], [6.07, 3.87, 7.36], [7.63, 1.05, 3.6], [8.42, 1.43, 7.94], [10.81, 9.85, 3.52], [3.94, 10.57, 2.92], [7.05, 0.8, 0.11], [7.0, 4.13, 2.34], [8.71, 6.48, 8.05], [0.23, 7.64, 1.11], [3.36, 4.81, 5.35], [1.34, 0.76, 8.74], [3.13, 7.55, 3.64], [9.48, 9.45, 6.36], [0.56, 3.49, 6.97], [1.77, 1.94, 3.5], [6.13, 6.42, 5.3], [5.5, 10.0, 5.86], [9.75, 9.62, 9.73], [8.44, 4.06, 5.28], [3.29, 3.45, 9.52]], "N": [[5.22, 4.51, 9.33], [5.62, 0.52, 4.13], [1.06, 2.85, 8.94], [10.18, 5.11, 4.86], [3.82, 9.48, 10.21], [5.52, 2.87, 2.97], [7.58, 5.31, 6.74], [8.26, 0.81, 1.72], [6.8, 5.3, 0.26], [1.01, 8.09, 3.06], [7.33, 2.94, 8.86], [8.64, 10.48, 4.53], [6.81, 7.03, 9.02], [0.62, 3.59, 2.68], [7.64, 9.49, 10.66], [3.67, 2.68, 5.02], [1.94, 5.01, 6.8], [3.95, 9.14, 4.62], [6.87, 8.37, 5.26], [4.91, 8.93, 7.64], [0.33, 9.85, 5.5], [6.5, 2.73, 5.68], [6.35, 2.73, 0.62], [10.29, 7.44, 6.82], [8.88, 4.67, 1.66], [9.44, 8.14, 4.09], [9.94, 9.53, 1.22], [2.17, 7.59, 0.5], [4.44, 6.13, 4.15], [4.97, 0.56, 1.01], [2.14, 5.22, 9.76], [3.94, 0.28, 6.45]], "O": [[0.22, 5.54, 0.87], [10.17, 10.86, 7.92], [5.74, 0.22, 9.43], [3.33, 1.73, 2.4], [4.06, 2.83, 7.65], [10.58, 5.14, 8.03], [9.16, 5.53, 9.91], [2.19, 9.81, 8.02], [7.38, 10.73, 7.27], [3.18, 1.17, 9.66], [2.38, 10.26, 1.46], [1.75, 1.62, 6.81], [4.87, 5.34, 6.58], [10.5, 3.0, 0.38], [7.17, 5.3, 4.01], [1.78, 5.64, 4.08], [2.84, 7.47, 8.75], [8.61, 8.68, 8.22], [3.79, 3.19, 0.47], [7.36, 8.96, 2.52], [9.46, 2.72, 6.67], [0.15, 0.89, 2.7], [1.99, 7.67, 5.89], [8.32, 2.95, 3.57], [4.47, 6.7, 10.62], [1.16, 3.22, 5.02], [8.82, 0.89, 9.91], [0.38, 0.1, 10.32], [10.78, 7.96, 9.88], [2.21, 0.08, 4.07], [4.1, 8.61, 2.05], [8.76, 7.27, 1.01]], "Si": [[2.9, 6.64, 10.23], [3.07, 8.98, 0.79], [10.45, 4.16, 1.58], [8.43, 5.76, 0.45], [7.96, 8.9, 4.07], [0.61, 4.47, 4.09], [6.53, 3.71, 10.18], [3.54, 8.99, 8.59], [5.28, 2.22, 4.53], [8.31, 8.9, 1.19], [3.4, 1.81, 6.51], [4.36, 0.2, 10.34], [5.79, 6.06, 9.93], [4.74, 2.28, 1.5]]}}, "density": {"method": "The volume that VASP's r²SCAN+rVV10 gave after the learned potential's quench.", "known_error": "It was 4% from the measured density (root mean square) in 45 oxide glasses and dense films.", "g_per_cm3": 7.69}, "thermal_conductivity": {"method": "Calculated by the harmonic theory of Allen and Feldman, in r²SCAN+rVV10 without spin, by our plane-wave PAW DFT code. That relaxed the cell's atoms again at its volume, to 0.003 eV/Å, and found its force constants by perturbation theory, at 500 eV and Γ. They were interpolated to 4×4×4 wavevectors, with the long-ranged forces of the Born charges. A mode's diffusivity sums its couplings to the others by the heat flux, and we gave that sum's delta function a Gaussian's standard deviation of 1.3 meV, which is four spacings of the lower half of the modes. The modes have Bose–Einstein statistics, and the structure is frozen at every temperature. Anharmonicity, the long free paths of sound waves, any electrons' heat and a film's interfaces are left out.", "known_error": "It usually reads low, and it failed its check on films. For about 55 bulk oxide glasses at room temperature, it gave a median 0.8 of the measured value, and 0.65 to 1.1 for eight in ten. About a quarter of those were measured as diffusivities, which we multiplied by our own heat capacities. For 19 oxide and nitride films the median was 0.8 too, but that range was 0.5 to 1.6, and it predicted the changes between one laboratory's films no better than assuming none. In–Zn and In–Ga–Zn oxides read 0.45 to 0.75, and no oxide of Hf or Zr could be checked. Other temperatures are nearly unchecked, and the cold values can be much lower still, as Si₃N₄'s was at 100 K.", "at_300_k_w_per_m_k": 0.694, "along_x_y_and_z_at_300_k_w_per_m_k": [0.645, 0.702, 0.736], "by_temperature_w_per_m_k": {"100 K": 0.321, "150 K": 0.451, "200 K": 0.555, "250 K": 0.635, "300 K": 0.694, "400 K": 0.773, "500 K": 0.819, "600 K": 0.848}}, "dielectric_response": {"method": "Perturbation theory in r²SCAN+rVV10 by our DFT code, on a shifted 2×2×2 mesh, with the ions' part from the harmonic modes at Γ. One soft mode can dominate that part in a cell.", "known_error": "These weren't themselves checked against measurements. In 356 oxide cells both constants were a median 2% above those of a method in VASP, whose static constant erred by about 25% against measured oxides. That one was 1.6 to 1.8 times too high for five of nine films with much La or Zr, and only 0.4 to 0.6 of the four highest measured constants, those of Nb₂O₅, SrTa₂O₆, LaLuO₃ and a bismuth borate.", "electronic_dielectric_constant": 4.95, "static_dielectric_constant": 20.0, "mean_born_charges_e": {"Hf": 4.77, "N": -2.94, "O": -2.43, "Si": 3.42}}, "run_times": ["r²SCAN+rVV10 relaxation, perturbation theory with a field and Allen–Feldman sums in our DFT code (104 atoms): 792 s on 16 vCPUs (AMD EPYC)."]}